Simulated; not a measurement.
{"formula": "Ni2Sb", "space_group": "P4/nmm", "property": "Mössbauer parameters", "of": {"nucleus": "121Sb"}, "method": {"name": "r²SCAN", "program": "dft", "known_error": "In our tests its isomer shifts missed 16 measured ones by 0.5 mm/s on average, and its quadrupole couplings missed 83 measured ones of various elements, three of them Sb's, by 10% in the median."}, "notes": ["The parameters are for atoms at rest. Velocities are for the γ ray of 37.13 keV. The coupling is eQVzz, for the ground level's tabulated quadrupole moment Q of −543 mb (Stone, IAEA, INDC(NDS)-0833, 2021).", "The hyperfine field rests on the calculated magnetic order, leaves out its orbital and dipolar parts, and isn't given as a value. At Sb in Pd₂MnSb it was 15% too large (Phys. Rev. C 13, OSTI 7362589).", "The isomer shift is against InSb, from the density at the nucleus by a straight line that is fitted to the measured shifts of 16 sites. In our tests that line put InSb itself at +0.47 mm/s, and not at zero. How well it ranks similar crystals hasn't been tested.", "Spin–orbit coupling is left out, which can move the gradients at and beside Sb. In our tests it moved some heavy elements' by next to nothing, and Bi's in Bi₂Se₃ by over half.", "The gradients are those of the magnetic state, whose order, uneven filling of the orbitals or slight distortion can give a site a gradient or an asymmetry that the structure's symmetry forbids."], "caution": "The crystal's structure or ground state is in some doubt; see the notes after the results.", "structure": {"origin_choice": 2, "cell": {"a": 3.768, "c": 6.041}, "sites": [["Ni", "2a", 0.75, 0.25, 0], ["Ni", "2c", 0.25, 0.25, 0.2809], ["Sb", "2c", 0.25, 0.25, 0.7025]], "relaxed_in": "r²SCAN", "starting_structure": "a calculated one from the Alexandria database"}, "values": {"sites": {"Sb": {"isomer_shift_mm_per_s": 1.58, "quadrupole_coupling_mm_per_s": 3.14, "Vzz_1e21_V_per_m2": -7.17, "asymmetry": 0, "Vzz_axis": "along c (towards a neighbouring Ni)", "contact_hyperfine_field_T": null}}}, "ground_state": {"method": "r²SCAN", "program": "dft", "energy_above_hull_meV_per_atom": 45, "magnetic_order": "antiferromagnetic", "kind_of_order_is_decided_in_this_method": false}, "notes_on_the_results": {"notes": ["At Sb the calculation gives a contact hyperfine field of size 3.0 T.", "By Löwdin's projections, Sb's valence shell holds 1.67 s and 3.61 p electrons, of which the p orbital along the axis of Vzz holds 1.25 electrons, and the two across it 1.18 each on average. These counts move charge from anions to cations, so they compare only between sites with like neighbours, and to about 0.03 electron. In our tests an imbalance of under 0.2 electron followed the gradient poorly. In a few test crystals an s electron was worth about −19 mm/s of shift, and a p electron +1.", "The remaining notes are on the crystal's structure and ground state.", "The magnetic order is undecided, since the lowest states are too close to rank with confidence. DFT often gives a metal weak moments that the real one lacks, so this one's may not be real."]}, "run_times": {"this_property": ["r²SCAN single point with electric field gradients, 2 runs (12 atoms, spin-polarised): 24 s (512 k-points) and 32 s (1,152 k-points) on 16 vCPUs (AMD EPYC).", "r²SCAN single point (12 atoms, 512 k-points, spin-polarised): 24 s on 16 vCPUs (AMD EPYC).", "Together these used 21 vCPU-minutes."]}}